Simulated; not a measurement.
{"formula": "Co2SiO4", "space_group": "Fd-3m", "property": "Bader charges", "method": {"name": "r²SCAN+U (U = 2.3 eV on Co), with Bader's analysis of the density", "program": "our DFT code", "known_error": "In our tests on over 100 crystals, our DFT code's and VASP's mean charges of an element differed by 0.01 e in the median, and by about 0.3 e at most, in perchlorates, where our DFT code's match a calculation with all the electrons."}, "notes": ["A Bader charge is not an oxidation state: in a salt it's usually smaller, and in an alloy it also counts how the atoms share the space.", "Our own script averages the atoms' charges, and gives any maximum of the density on a bond between two like atoms of a non-metal or metalloid to those atoms.", "The remaining notes are on the crystal's structure and ground state.", "In our tests on oxides, the gap in r²SCAN with a U missed measured ones by 0.5 eV on average, and was about as often too wide as too narrow.", "r²SCAN+U can choose the wrong magnetic order, or give one to a crystal that really has none."], "caution": "The crystal's structure or ground state is in some doubt; see the notes after the results.", "structure": {"origin_choice": 2, "cell": {"a": 8.152}, "sites": [["Co", "16c", 0, 0, 0], ["Si", "8b", 0.375, 0.375, 0.375], ["O", "32e", 0.2578, 0.2578, 0.2578]], "relaxed_in": "r²SCAN+U (U = 2.3 eV on Co)", "starting_structure": "a calculated one from the Materials Project"}, "values": {"mean_charges_e": {"Co": 1.41, "Si": 3.3, "O": -1.53}, "mean_basin_volumes_Å3": {"Co": 8.5, "Si": 2.9, "O": 11.9}}, "ground_state": {"method": "r²SCAN+U", "program": "our DFT code", "energy_above_hull_meV_per_atom": 25, "magnetic_order": "ferromagnetic", "kind_of_order_is_decided_in_this_method": false}, "notes_on_the_results": {"notes": ["The remaining notes are on the crystal's structure and ground state.", "The crystal lies 25 meV per atom above another structure of this formula, one from the Materials Project in space group Pnma.", "The magnetic order is undecided, since the lowest states are too close to rank with confidence.", "The gap depends on the order: in r²SCAN+U and on the same k-points, another state, with opposed spins and no net moment, has a gap that is 0.07 eV wider."]}, "run_times": {"this_property": ["Our DFT code, r²SCAN+U single point with Bader charges (14 atoms, 384 k-points, spin-polarised): 32 s on 16 vCPUs (AMD EPYC)."]}}